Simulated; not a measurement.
{"formula": "CsSnCl3", "space_group": "Pm-3m", "property": "the band gap in LAK, TASK, mTASK or HLE17, semilocal stand-ins for a hybrid", "method": {"name": "a meta-GGA made for gaps, starting from the crystal as relaxed in r²SCAN+rVV10", "program": "VASP 6.6.1", "settings": {"functional": "LAK"}, "run_in": "LAK", "in_general": "Each meta-GGA is self-consistent on the ground state's structure and magnetic order, without spin–orbit coupling. Against measured gaps, our mean signed errors for s–p semiconductors and for insulators over 4.5 eV were: TASK +0.1 and −0.5 eV, mTASK +0.4 and +0.5, LAK −0.2 and −2.4, HLE17 −0.3 and −1.7, and r²SCAN −0.6 and −2.5. All were low for oxides with empty d shells, and TASK averaged −0.7 in oxides and fluorides. VASP gives the levels, and our own scripts find the band edges. Any check in GPAW calls Libxc through a wrapper of our own for LAK and HLE17, and makes some of its PAW files afresh."}, "values": {"band_gap_in_LAK_in_eV": 1.1, "excess_of_the_least_direct_gap_over_the_band_gap_in_LAK_in_eV": 0}, "structure": {"cell": {"a": 5.521}, "sites": [["Cs", "1a", 0, 0, 0], ["Sn", "1b", 0.5, 0.5, 0.5], ["Cl", "3c", 0, 0.5, 0.5]], "relaxed_in": "r²SCAN+rVV10", "starting_structure": "a calculated one from the Materials Project"}, "notes_on_the_results": {"notes": ["Band gap in LAK, by VASP, on the structure that r²SCAN+rVV10 gave: 1.10 eV, direct, at R.", "Band gap in r²SCAN+rVV10 itself, by our DFT code in the ground state: 0.81 eV, direct, at R."]}, "run_times": {"this_calculation": ["VASP, LAK ground state and band-edge search (5 atoms, 108 k-points): 3.9 min on 16 vCPUs (AMD EPYC)."]}}